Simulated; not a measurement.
{"formula": "Lu4Ru7Ge6", "space_group": "Im-3m", "property": "Mössbauer parameters", "of": {"nucleus": "99Ru"}, "method": {"name": "r²SCAN", "program": "dft", "known_error": "In our tests its isomer shifts missed 11 measured ones by 0.06 mm/s on average, of a range of 1.9."}, "notes": ["The parameters are for atoms at rest. Velocities are for the γ ray of 89.4 keV. The coupling is eQVzz, for the excited level's tabulated quadrupole moment Q of +231 mb (Stone, IAEA, INDC(NDS)-0833, 2021). A site's number counts its element's sites in the structure's order.", "The isomer shift is against Ru metal, from the density at the nucleus by a straight line that is fitted to the measured shifts of 11 sites. Four of those are complex ions, which we calculated in salts of our own choice. We haven't compared this nucleus's calculated couplings with measured ones.", "Spin–orbit coupling is left out, which can move the gradients at and beside Lu. In our tests it moved some heavy elements' by next to nothing, and Bi's in Bi₂Se₃ by over half."], "structure": {"cell": {"a": 8.239}, "sites": [["Lu", "8c", 0.25, 0.25, 0.25], ["Ru", "2a", 0, 0, 0], ["Ru", "12d", 0.25, 0, 0.5], ["Ge", "12e", 0.3143, 0, 0]], "relaxed_in": "r²SCAN", "starting_structure": "a measured one from the Crystallography Open Database"}, "values": {"sites": {"Ru1": {"isomer_shift_mm_per_s": -0.53, "quadrupole_coupling_mm_per_s": 0}, "Ru2": {"isomer_shift_mm_per_s": -0.28, "quadrupole_coupling_mm_per_s": 0.03, "Vzz_1e21_V_per_m2": 0.43, "asymmetry": 0, "Vzz_axis": "along ⟨100⟩"}}, "mean_isomer_shift_mm_per_s": -0.32}, "ground_state": {"method": "r²SCAN", "program": "dft", "energy_above_hull_meV_per_atom": 3, "magnetic_order": "none"}, "notes_on_the_results": {"notes": ["By Löwdin's projections, Ru1's d orbitals hold 7.49 electrons; Ru2's d orbitals hold 7.41 electrons, and dxy + dx²−y² − (dxz + dyz)/2 − dz² is +0.29, with z along the axis of Vzz. These counts move charge from anions to cations, so they compare only between sites with like neighbours, and to about 0.03 electron. A positive imbalance makes Vzz more positive, but uneven p orbitals, which aren't counted, often outweigh it."]}, "run_times": {"this_property": ["r²SCAN single point with electric field gradients (17 atoms, 9×9×9 k-mesh): 14 s on 16 vCPUs (AMD EPYC).", "r²SCAN single point with electric field gradients (17 atoms, 7×7×7 k-mesh): 21 s on 4 vCPUs (AMD EPYC).", "r²SCAN single point (17 atoms, 7×7×7 k-mesh): 32 s on 4 vCPUs (AMD EPYC).", "Together these used 7.3 vCPU-minutes."]}}